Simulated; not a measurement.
{"formula": "HfTe3O8", "space_group": "Ia-3", "property": "electronic permittivity and Born charges", "method": {"name": "HSE06 perturbation theory, with the ions held, on the structure from r²SCAN", "program": "dft", "known_error": "In our tests of HSE06 on 19 crystals without moments, the electronic permittivity was typically 2% from the measured one, and at worst 35% too low."}, "notes": ["The indices and the reflectance, at normal incidence, hold well below the gap and above the vibrations, and the polarisability is by Clausius and Mossotti's relation.", "Tensors have x along a and y in the plane of a and b, and a Born tensor is that of the atom at its site's listed position, with a row for each direction of the field. An element's sites are numbered in the structure's order.", "The values leave out spin–orbit coupling.", "The remaining notes are on the crystal's structure and ground state.", "The gap in r²SCAN is typically 20 to 30% too narrow, by our tests.", "With spin–orbit coupling a gap in r²SCAN is usually too narrow, so it needn't be nearer the real one than the gap without."], "caution": "Some of these results are doubtful; see the notes after them.", "structure": {"cell": {"a": 11.356}, "sites": [["Hf", "8a", 0, 0, 0], ["Te", "24d", 0.203, 0, 0.25], ["O", "16c", 0.1671, 0.1671, 0.1671], ["O", "48e", 0.0635, 0.139, 0.5989]], "relaxed_in": "r²SCAN", "starting_structure": "a measured one from the Crystallography Open Database"}, "values": {"electronic_permittivity": 4.04, "refractive_index": 2.01, "principal_refractive_indices": [2.01, 2.01, 2.01], "birefringence": 0.0, "reflectance_below_the_gap": 0.113, "electronic_polarisability_Å3_per_formula_unit": 22.0, "electronic_permittivity_tensor": [[4.04, 0, 0], [0, 4.04, 0], [0, 0, 4.04]], "born_charges_e": [{"site": "Hf", "mean": 5.88, "tensor": [[5.88, 0.9, -0.17], [-0.17, 5.88, 0.9], [0.9, -0.17, 5.88]]}, {"site": "Te", "mean": 4.24, "tensor": [[2.72, 0, 0], [0, 5.16, -1.03], [0, -2.03, 4.85]]}, {"site": "O1", "mean": -2.62, "tensor": [[-2.62, 0.25, 1.4], [1.4, -2.62, 0.25], [0.25, 1.4, -2.62]]}, {"site": "O2", "mean": -2.23, "tensor": [[-1.72, -0.03, 0.3], [-0.49, -3.13, -1.54], [-0.04, -0.92, -1.84]]}]}, "ground_state": {"method": "r²SCAN", "program": "dft", "energy_above_hull_meV_per_atom": 0, "magnetic_order": "none"}, "notes_on_the_results": {"notes": ["The structure's stability wasn't tested in HSE06. In r²SCAN a vibration at Γ is imaginary, at 62i cm⁻¹.", "The remaining notes are on the crystal's structure and ground state.", "The ground state's band edges weren't searched for again with spin–orbit coupling, so its gap with that may be too wide."]}, "run_times": {"this_property": ["HSE06 single point (48 atoms, 2×2×2 k-mesh): 33 s on 16 vCPUs (AMD EPYC).", "HSE06 DFPT permittivity and Born charges with their ground state (48 atoms, 2×2×2 k-mesh): 7.0 min on 32 vCPUs (AMD EPYC).", "Together these used 3.9 vCPU-hours."]}}